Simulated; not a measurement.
{"formula": "Cs2IrAgH6", "space_group": "P-3m1", "property": "refractive index and optical absorption", "method": {"name": "r²SCAN by independent particles, moved to HSE06's gap, without excitons, local fields, phonons or spin–orbit coupling", "program": "dft", "known_error": "In our tests on 54 crystals with direct gaps over 1.2 eV, it missed the refractive index measured below the gap by 3% on average, while Abbe numbers were about a quarter too high, and absorption near the edge was often only half the measured."}, "notes": ["If p, d or f levels of Ir form a band edge, spin–orbit coupling mixes them, which can brighten a weak or forbidden transition, though not one that parity forbids.", "If this gap lies between the filled and the empty d levels of Ir, excitations within that shell can absorb light far below it.", "The onsets share the error of HSE06's gap. In our tests on nine compounds of Pd, Pt or Ir without moments, none an oxide, fluoride or chloride, HSE06 missed the measured gap by 0.3 eV on average, either way.", "The remaining notes are on the crystal's structure and ground state.", "The gap in r²SCAN is typically 20 to 30% too narrow, by our tests.", "With spin–orbit coupling a gap in r²SCAN is usually too narrow, so it needn't be nearer the real one than the gap without."], "caution": "Some of these results are doubtful; see the notes after them.", "values": {"refractive_index_at_long_wavelengths": 1.88, "electronic_permittivity": 3.54, "refractive_index_at_589_nm": 1.93, "refractive_index_at_589_nm_by_polarisation": {"across c": 1.88, "along c": 2.04}, "birefringence_at_long_wavelengths": 0.135, "birefringence_at_589_nm": 0.162, "abbe_number": 24, "onset_of_direct_absorption_at_1_per_μm_eV": 4.55, "onset_above_band_gap_eV": 0.26, "onset_of_direct_absorption_at_10_per_μm_eV": 4.72, "direct_absorption_at_589_nm_per_μm": 0, "efficiency_of_an_ideal_solar_cell_0.5_μm_thick_by_direct_absorption_percent": 0.0}, "structure": {"cell": {"a": 6.249, "c": 5.359}, "sites": [["Cs", "2d", "1/3", "2/3", 0.259], ["Ir", "1a", 0, 0, 0], ["Ag", "1b", 0, 0, 0.5], ["H", "6i", 0.1301, 0.8699, 0.8289]], "relaxed_in": "r²SCAN", "starting_structure": "a calculated one from the Alexandria database"}, "ground_state": {"method": "r²SCAN", "program": "dft", "energy_above_hull_meV_per_atom": 7, "magnetic_order": "none"}, "notes_on_the_results": {"notes": ["Every transition is moved up by 0.97 eV, which makes the least direct gap 4.36 eV, as in HSE06. The band gap in HSE06 is 4.29 eV, and without phonons nothing is absorbed between the two.", "The transition across r²SCAN's least direct gap, at M, is forbidden or nearly so: its Kane energy 2|p|²/m is under 0.01 eV. The first transition at that point whose mean Kane energy is 1 eV or more lies 1.35 eV higher.", "The polarisations' onsets lie close together: their spread, from where one reaches 1 per μm to where all do, is 0.03 eV.", "Up to 11 eV, the mean ε₂, smoothed by 0.1 eV, has peaks of 3.0 at 4.8 eV, 6.2 at 7.0 eV and 2.5 at 10.2 eV.", "Spin–orbit coupling, which is left out, narrows the least direct gap by 0.18 eV, and may move the onsets by as much."]}, "run_times": {"this_property": ["HSE06 single point with band energies (10 atoms, 36 k-points, bands at 2 k-points): 9 s on 16 vCPUs (AMD EPYC).", "r²SCAN single point with independent-particle optics (10 atoms, 150 k-points, 72 bands, k·p interpolation between the k-points): 16 s on 4 vCPUs (AMD EPYC).", "r²SCAN single point with independent-particle optics (10 atoms, 150 k-points, 1 k-point for the optics, 23 empty bands): 8 s on 4 vCPUs (AMD EPYC).", "Together these used 4.0 vCPU-minutes."]}}